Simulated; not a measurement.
{"formula": "ScCr2HfS6", "space_group": "R3", "property": "electric field gradients and quadrupole couplings", "method": {"name": "r²SCAN", "program": "dft", "known_error": "In our tests on 74 crystals, none a known magnet or with a U, 83 quadrupole couplings lay typically 10% from the measured ones, but small ones can be far off, and in four salts with nearly degenerate d orbitals Fe's Mössbauer splittings were mostly 1.6 to 3 times too large."}, "notes": ["The gradients are for atoms at rest. Vzz is the tensor's principal value of largest size. A coupling is the size of eQVzz/h, for the isotope's tabulated quadrupole moment Q (Stone, IAEA, INDC(NDS)-0833, 2021). A site's number counts its element's sites in the structure's order.", "Spin–orbit coupling is left out, which can move the gradients at and beside Hf. In our tests it moved some heavy elements' by next to nothing, and Bi's in Bi₂Se₃ by over half.", "The gradients are those of the magnetic state, whose order, uneven filling of the orbitals or slight distortion can give a site a gradient or an asymmetry that the structure's symmetry forbids. Where it makes a site's atoms differ, the largest is given. An NQR line leaves out the hyperfine field of that order, which would split it.", "The remaining notes are on the crystal's structure and ground state.", "Without a U, r²SCAN can turn an insulating sulfide or selenide with moments into a metal, as r²SCAN did GaV₄S₈ in our tests, though most such metals had no gap in HSE06 either.", "r²SCAN can give a metal moments that are too large, or that the real one lacks, and can choose the wrong order."], "caution": "The crystal's structure or ground state is in some doubt; see the notes after the results.", "values": {"sites": {"Sc": {"Vzz_1e21_V_per_m2": -0.05, "asymmetry": 0.0, "Vzz_axis": "along c", "isotope": "45Sc", "quadrupole_coupling_size_MHz": 0.292, "highest_NQR_line_MHz": 0.062}, "Cr1": {"Vzz_1e21_V_per_m2": -0.48, "asymmetry": 0.0, "isotope": "53Cr", "quadrupole_coupling_size_MHz": 1.75, "highest_NQR_line_MHz": 0.873}, "Cr2": {"Vzz_1e21_V_per_m2": -0.55, "asymmetry": 0.0, "isotope": "53Cr", "quadrupole_coupling_size_MHz": 1.98, "highest_NQR_line_MHz": 0.992}, "Hf": {"Vzz_1e21_V_per_m2": -0.51, "asymmetry": 0.0, "isotope": "177Hf", "quadrupole_coupling_size_MHz": 41.2, "highest_NQR_line_MHz": 8.82}, "S1": {"Vzz_1e21_V_per_m2": 5.6, "asymmetry": 0.67, "isotope": "33S", "quadrupole_coupling_size_MHz": 9.4, "highest_NQR_line_MHz": 5.04}, "S2": {"Vzz_1e21_V_per_m2": 5.92, "asymmetry": 0.6, "isotope": "33S", "quadrupole_coupling_size_MHz": 9.94, "highest_NQR_line_MHz": 5.25}}}, "structure": {"cell": {"a": 6.257, "c": 17.271}, "sites": [["Sc", "3a", 0, 0, 0], ["Cr", "3a", 0, 0, 0.187], ["Cr", "3a", 0, 0, 0.6882], ["Hf", "3a", 0, 0, 0.5018], ["S", "9b", 0.0246, 0.3475, 0.7636], ["S", "9b", 0.0309, 0.6858, 0.2628]], "relaxed_in": "r²SCAN", "starting_structure": "a calculated one from the Alexandria database"}, "ground_state": {"method": "r²SCAN", "program": "dft", "energy_above_hull_meV_per_atom": 67, "magnetic_order": "ferromagnetic"}, "notes_on_the_results": {"notes": ["At Cr1, Cr2, Hf, S1 and S2, a coarser mesh of k-points may change the gradient by up to a quarter, or by 0.04 × 10²¹ V/m² where it is small.", "The remaining notes are on the crystal's structure and ground state.", "The Cr ions lie on a symmetry axis and, by a rough count from the net moment, may have their d level partly filled, and no run started from a Jahn–Teller distortion that alternates from ion to ion. So r²SCAN could have missed a gap that needs such a distortion, or an order of the orbitals or charges."]}, "run_times": {"this_property": ["r²SCAN single point with electric field gradients, 2 runs (10 atoms, spin-polarised): 96 s (10×10×10 k-mesh) and 2.4 min (13×13×13 k-mesh) on 16 vCPUs (AMD EPYC)."]}}